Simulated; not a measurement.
{"formula": "Cs2KLaCl6", "space_group": "P2_1/c", "property": "spin–orbit splittings at the band edges", "method": {"name": "r²SCAN with spin–orbit coupling", "program": "dft", "known_error": "In our tests on 11 semiconductors with no atom heavier than tellurium, r²SCAN's split-off energies were typically 5% under the measured ones (in Carrier and Wei, arXiv:cond-mat/0403409), while its gaps are usually too narrow, and its spin splittings have had only one test against measurement (Sakano et al., arXiv:1205.3005)."}, "notes": ["The bands, and so the gap, were made self-consistent with spin–orbit coupling, with no atom moved.", "The crystal has an inversion, which with time reversal keeps every level twofold, so no band's spins are split.", "Coordinates of k are in the reciprocal axes of the conventional cell.", "The remaining notes are on the crystal's structure and ground state.", "The gap of a halide in r²SCAN+rVV10 is typically 25 to 35% too narrow, by our tests."], "structure": {"cell": {"a": 7.744, "b": 8.177, "c": 13.631, "beta": 124.06}, "sites": [["Cs", "4e", 0.2304, 0.0631, 0.7505], ["K", "2a", 0, 0, 0], ["La", "2d", 0.5, 0, 0.5], ["Cl", "4e", 0.1664, 0.1867, 0.4609], ["Cl", "4e", 0.2745, 0.7135, 0.4588], ["Cl", "4e", 0.339, 0.0189, 0.2602]], "relaxed_in": "r²SCAN+rVV10", "starting_structure": "a calculated one from the Alexandria database"}, "values": {"r²SCAN_gap_without_the_coupling_eV": 5.45, "r²SCAN_gap_with_the_coupling_eV": 5.38, "valence_top_at": "near k = (0, 0.42, 0)", "conduction_bottom_at": "zone-boundary point k = (0.5, 0, 0)", "valence_spin_splitting_meV": 0, "valence_spin_splitting_coefficient_α_eV_Å": 0, "conduction_spin_splitting_meV": 0, "conduction_spin_splitting_coefficient_α_eV_Å": 0}, "ground_state": {"method": "r²SCAN+rVV10", "program": "dft", "energy_above_hull_meV_per_atom": 26, "magnetic_order": "none"}, "notes_on_the_results": {"notes": ["Without the coupling, neither edge is a threefold level that lies clear of the other bands, so no split-off energy is given."]}, "run_times": {"this_property": ["r²SCAN single point (20 atoms, 18 k-points): 12 s on 4 vCPUs (AMD EPYC).", "r²SCAN single point (20 atoms, 60 k-points): 7 s on 16 vCPUs (AMD EPYC).", "r²SCAN single point with band energies, 3 runs (20 atoms, 18 k-points): from 6 s (bands at 10 k-points) to 24 s (bands at 51 k-points) on 16 vCPUs (AMD EPYC), summing to 46 s.", "r²SCAN+SOC single point with band energies (20 atoms, 18 k-points, with a search for the band edges over many further k-points): 19 s on 16 vCPUs (AMD EPYC).", "Together these used 20 vCPU-minutes."]}}